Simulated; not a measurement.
{"formula": "Li2LaAlH8", "space_group": "P-1", "property": "relaxed structure and formation energy", "method": {"name": "r²SCAN", "program": "dft", "known_error": "On compounds other than oxides and halides in our tests, it missed measured formation enthalpies by 0.06 eV per atom and volumes by 1.6% on average. Its competing phases and elements may have used any of our builds. Put on one zero, their energies agreed within 0.13 meV per atom in nine of ten, but about one magnetic run in fifty ended in another state."}, "notes": ["A learned potential took the relaxation's first steps, and DFT finished it. No distortion of lower symmetry was looked for, except any that an order of spins or orbitals brings, so the crystal may be unstable against one.", "The hull is built from a list of measured and predicted phases of these elements, in the same method. Most of those were relaxed by a learned potential and then loosely by DFT, which in a few left the potential's cell as it was.", "The formation energy leaves out zero-point energy, which matters with so much hydrogen.", "A label such as H1 counts that element's sites, in the structure's order.", "The formation energy is relative to bcc Li, double hcp La, fcc Al and H₂ molecules.", "Our list of phases has no other structure of this formula, so none was compared.", "The gap in r²SCAN is typically 20 to 30% too narrow, by our tests."], "structure": {"cell": {"a": 4.56, "b": 4.564, "c": 5.799, "alpha": 89.41, "beta": 73.91, "gamma": 86.96}, "sites": [["Li", "2i", 0.448, 0.5211, 0.2461], ["La", "1a", 0, 0, 0], ["Al", "1f", 0.5, 0, 0.5], ["H", "2i", 0.1923, 0.2289, 0.6185], ["H", "2i", 0.2169, 0.4859, 0.0404], ["H", "2i", 0.2808, 0.7263, 0.6357], ["H", "2i", 0.4239, 0.9573, 0.2155]], "relaxed_in": "r²SCAN", "before_relaxation": {"source": "a calculated one from the Alexandria database", "space_group": "P-1", "cell": {"a": 4.501, "b": 4.522, "c": 5.798, "alpha": 89.71, "beta": 73.49, "gamma": 86.37}, "sites": [["Li", "2i", 0.4323, 0.5202, 0.2516], ["La", "1a", 0, 0, 0], ["Al", "1f", 0.5, 0, 0.5], ["H", "2i", 0.1793, 0.23, 0.6195], ["H", "2i", 0.2153, 0.4858, 0.0347], ["H", "2i", 0.2794, 0.7195, 0.6321], ["H", "2i", 0.4262, 0.9608, 0.2124]]}}, "values": {"formation_energy_eV_per_atom": -0.387, "energy_above_hull_meV_per_atom": 55, "cohesive_energy_eV_per_atom": 2.83, "band_gap_eV": 2.23, "gap_is_direct": false, "least_direct_gap_eV": 2.35, "density_g_per_cm3": 2.69, "volume_Å3_per_atom": 9.65, "magnetic_order": "none", "dimensions_of_bonding": 3, "is_polar": false, "nearest_neighbours_Å": {"Al–H": 1.69, "Li–H": 1.81, "La–H": 2.39}, "neighbours": {"Li": "6 H (4 at 1.81 to 2.00 and 2 at 2.35 to 2.36 Å)", "La": "12 H at 2.39 to 2.59 Å", "Al": "6 H (4 at 1.69 and 2 at 1.79 Å) [AlH₆ octahedron, angles 84 to 96°]", "H1": "1 Al at 1.69 Å, 1 Li at 2.35 Å and 1 La at 2.39 Å", "H2": "2 Li at 1.81 and 1.92 Å (96° apart) and 2 La at 2.51 and 2.53 Å", "H3": "1 Al at 1.69 Å, 2 Li at 1.89 and 2.36 Å and 1 La at 2.46 Å", "H4": "1 Al at 1.79 Å, 1 Li at 2.00 Å and 2 La at 2.58 and 2.59 Å"}, "shortest_distances_of_other_pairs_Å": {"Li–Al": 2.7, "Li–Li": 2.77, "La–Al": 3.15, "Li–La": 3.39}, "lowest_mixture_of_other_formulas": [{"formula": "LaAlH6", "space_group": "R-3m", "share_of_atoms": 0.667, "formation_energy_eV_per_atom": -0.428, "structure_is_from": "the Materials Project"}, {"formula": "LiH", "space_group": "Fm-3m", "share_of_atoms": 0.333, "formation_energy_eV_per_atom": -0.468, "structure_is_from": "the Materials Project"}], "energy_above_that_mixture_meV_per_atom": 55}, "notes_on_the_results": {"notes": ["Through its 6 H, Li shares faces with 1 La and 1 Al, edges with 2 Li and 2 La, and corners with 2 La and 1 Al. Through its 12 H, La shares faces with 2 Li and 2 Al, edges with 4 Li and 4 La, and corners with 4 Li and 2 Al. Through its 6 H, Al shares faces with 2 Li and 2 La, and corners with 2 Li and 2 La.", "No moments survive from a start with parallel spins.", "The band gap is indirect, from the zone-boundary point k = (0, 0, 0.5) to Γ. The least direct gap lies at Γ. Here k is in the reciprocal axes of the conventional cell."]}, "run_times": {"relaxation_and_ground_state": ["The learned potential PET-MAD, first guess at the structure, which DFT may not use (12 atoms): 10 s on 4 vCPUs (AMD EPYC).", "r²SCAN single point (12 atoms, 90 k-points, spin-polarised): 13 s on 4 vCPUs (Intel Xeon).", "r²SCAN single point (12 atoms, 336 k-points): 6 s on 16 vCPUs (Intel Xeon).", "r²SCAN relaxation (12 atoms, 90 k-points, 8 steps): 5 s on 16 vCPUs (Intel Xeon).", "r²SCAN single point with band energies (12 atoms, 90 k-points, bands at 275 k-points): 6 s on 16 vCPUs (Intel Xeon).", "r²SCAN single point with band energies (12 atoms, 90 k-points, bands at 22 k-points): 8 s on 4 vCPUs (Intel Xeon).", "Together these used 6.6 vCPU-minutes."]}}